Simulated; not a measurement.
{"formula": "CrSbBr6", "space_group": "C2", "property": "Bader charges", "method": {"name": "r²SCAN+U+rVV10 (U = 1 eV on Cr), with Bader's analysis of the density", "program": "our DFT code", "known_error": "In our tests on over 100 crystals, our DFT code's and VASP's mean charges of an element differed by 0.01 e in the median, and by about 0.3 e at most, in perchlorates, where our DFT code's match a calculation with all the electrons."}, "notes": ["A Bader charge is not an oxidation state: in a salt it's usually smaller, and in an alloy it also counts how the atoms share the space.", "Our own script averages the atoms' charges, and gives any maximum of the density on a bond between two like atoms of a non-metal or metalloid to those atoms.", "The values leave out spin–orbit coupling.", "The remaining notes are on the crystal's structure and ground state.", "In our tests on five chlorides and bromides, the gap in r²SCAN with a U was up to 1.5 eV too narrow.", "r²SCAN+U+rVV10 can choose the wrong magnetic order, or give one to a crystal that really has none."], "values": {"mean_charges_e": {"Cr": 1.49, "Sb": 1.43, "Br": -0.49}, "mean_basin_volumes_Å3": {"Cr": 10.2, "Sb": 20.3, "Br": 35.3}}, "structure": {"cell": {"a": 6.717, "b": 11.675, "c": 6.579, "beta": 109.64}, "sites": [["Cr", "2a", 0, 0, 0], ["Sb", "2a", 0, 0.3327, 0], ["Br", "4c", 0.2265, 1.0016, 0.7625], ["Br", "4c", 0.2311, 0.1497, 0.2466], ["Br", "4c", 0.2286, 0.8483, 0.2436]], "relaxed_in": "r²SCAN+U+rVV10 (U = 1 eV on Cr)", "starting_structure": "a calculated one from the Open Quantum Materials Database"}, "ground_state": {"method": "r²SCAN+U+rVV10", "program": "our DFT code", "energy_above_hull_meV_per_atom": 27, "magnetic_order": "antiferromagnetic"}, "run_times": {"this_property": ["Our DFT code, r²SCAN+U+rVV10 single point with Bader charges (16 atoms, 96 k-points, spin-polarised): 33 s on 16 vCPUs (AMD EPYC)."]}}